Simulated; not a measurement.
{"formula": "MgSiAsP", "space_group": "Cc", "property": "surface energy and band edges", "of": {"face": "(0 1 0)", "termination": "P, with Si at 0.14 Å beneath it as cut"}, "method": {"name": "r²SCAN on a slab, with HSE06 for the band edges that are marked so", "program": "dft", "known_error": "In our tests on ten faces, ionisation energies were on average 0.4 eV off in HSE06 and 0.8 in r²SCAN, and up to 1.1 and 1.7 too low (MgO), and seven faces' affinities 0.3 and 0.4 eV off on average, and up to 0.9 and 1.2; the surface energy is untested."}, "notes": ["The band edges are the crystal's own, and leave out the face's states in the gap.", "The cut breaks 4.7 Mg–As (2.62 Å) and 4.7 Si–P (2.26 Å) bonds per nm², for the two new faces together.", "The slab is bare and stoichiometric. A learned potential (PET-OMat) chose its cut and starting positions, from which r²SCAN relaxed it, with its middle held. A reconstruction may have been missed.", "The remaining notes are on the crystal's structure and ground state.", "The gap in r²SCAN is typically 20 to 30% too narrow, by our tests."], "structure": {"cell": {"a": 8.232, "b": 8.232, "c": 6.594, "beta": 127.78}, "sites": [["Mg", "4a", 0, 0.1317, 0], ["Si", "4a", 0.0118, 0.3802, 0.4996], ["As", "4a", 0.1519, 0.1429, 0.7494], ["P", "4a", 0.1127, 0.3969, 0.2502]], "relaxed_in": "r²SCAN", "starting_structure": "a calculated one from the Open Quantum Materials Database", "slab": {"atoms": 40, "thickness_A": 20.6, "surface_cell": {"a": 6.59, "b": 6.69, "gamma": 103.4}}}, "values": {"surface_energy_J_per_m2": 0.81, "ionisation_energy_eV": 5.5, "electron_affinity_eV": 3.97, "ionisation_energy_hse06_eV": 5.72, "electron_affinity_hse06_eV": 3.86, "gap_at_face_eV": 1.28, "empty_surface_states_below_conduction_bottom_eV": 0.25, "tensile_surface_stress_averaged_over_directions_N_per_m": 0.7, "outer_atoms_move_out_from_slab_middle_A": {"P": 0.22}}, "ground_state": {"method": "r²SCAN", "program": "dft", "energy_above_hull_meV_per_atom": 2, "magnetic_order": "none"}, "notes_on_the_results": {"notes": ["Another cut of this face gives 0.82 J/m²."]}, "run_times": {"this_property": ["The learned potential PET-OMat, first guess at the structure, which DFT may not use (8 atoms): 14 s on 4 vCPUs (Intel Xeon).", "The learned potential PET-OMat, screening and relaxations of candidate slabs, 3 runs (at most 128 atoms): from 68 s (1 face) to 4.4 min (13 faces) on 16 vCPUs, summing to 6.8 min.", "r²SCAN relaxation in a fixed cell, 10 runs (cell with vacuum): from 18 s (24 atoms, 9 k-points, 5 steps) to 1.9 min (64 atoms, 12 k-points, 8 steps) on 16 vCPUs (AMD EPYC), summing to 8.3 min.", "r²SCAN single point, 9 runs: from 9 s (8 atoms, 80 k-points) to 35 s (24 atoms, 12 k-points, cell with vacuum) on 4 vCPUs (AMD EPYC), summing to 2.8 min.", "r²SCAN single point, 24 runs: from 19 s (48 atoms, 6 k-points, cell with vacuum) to 3.1 min (32 atoms, 100 k-points, cell with vacuum) on 16 vCPUs (AMD EPYC), summing to 20 min.", "r²SCAN single point with band energies, 5 runs (cell with vacuum): from 59 s (40 atoms, 12 k-points, bands at 20 k-points) to 2.2 min (64 atoms, 15 k-points, bands at 22 k-points) on 16 vCPUs (AMD EPYC), summing to 8.0 min.", "r²SCAN single point with band energies, 2 runs (8 atoms, bands at 1 k-point): 7 s (60 k-points) and 8 s (45 k-points) on 4 vCPUs (AMD EPYC).", "HSE06 single point with band energies (8 atoms, 60 k-points, bands at 4 k-points): 22 s on 16 vCPUs (AMD EPYC).", "HSE06 single point, 5 runs (cell with vacuum): from 83 s (24 atoms, 4 k-points) to 18 min (48 atoms, 6 k-points) on 16 vCPUs (AMD EPYC), summing to 56 min.", "Together these used 27 vCPU-hours.", "These runs were for 7 cuts of its faces together."]}}